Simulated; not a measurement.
{"formula": "La3Mg7Rh4", "space_group": "C2/m", "property": "Bader charges", "method": {"name": "r²SCAN, with Bader's analysis of the density", "program": "our DFT code", "known_error": "In our tests on over 100 crystals, our DFT code's and VASP's mean charges of an element differed by 0.01 e in the median, and by about 0.3 e at most, in perchlorates, where our DFT code's match a calculation with all the electrons."}, "notes": ["Sites are numbered by element in the order of the structure's list, and are given only where an element's atoms differ by 0.05 e or more.", "A Bader charge is not an oxidation state: in a salt it's usually smaller, and in an alloy it also counts how the atoms share the space.", "Our own script averages the atoms' charges, and gives any maximum of the density on a bond between two like atoms of a non-metal or metalloid to those atoms.", "Electrons between the atoms, as in an electride, count as an atom's unless the density has a maximum there."], "values": {"mean_charges_e": {"La": 1.26, "Mg": 1.29, "Rh": -3.2}, "charges_of_unlike_sites_e": {"La1": 1.46, "La2": 1.16, "Mg1": 1.04, "Mg2": 1.31, "Mg3": 1.4, "Mg4": 1.28, "Rh1": -3.41, "Rh2": -2.98}, "mean_basin_volumes_Å3": {"La": 24.2, "Mg": 9.0, "Rh": 42.0}}, "structure": {"cell": {"a": 16.227, "b": 4.222, "c": 10.668, "beta": 123.79}, "sites": [["La", "2a", 0, 0, 0], ["La", "4i", 0.2991, 0, 0.2791], ["Mg", "2c", 0, 0, 0.5], ["Mg", "4i", 0.1691, 0, 0.4287], ["Mg", "4i", 0.3208, 0, 0.9937], ["Mg", "4i", 0.4851, 0, 0.7126], ["Rh", "4i", 0.1062, 0, 0.8067], ["Rh", "4i", 0.3291, 0, 0.7363]], "relaxed_in": "r²SCAN", "starting_structure": "a calculated one from the Alexandria database"}, "ground_state": {"method": "r²SCAN", "program": "our DFT code", "energy_above_hull_meV_per_atom": 30, "magnetic_order": "none"}, "run_times": {"this_property": ["Our DFT code, r²SCAN single point with Bader charges (14 atoms, 324 k-points): 27 s on 16 vCPUs (AMD EPYC)."]}}